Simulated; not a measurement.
{"formula": "LiMg2Ir", "space_group": "Fm-3m", "property": "relaxed structure and formation energy", "method": {"name": "r²SCAN", "program": "our DFT code", "known_error": "On alloys and other crystals with few anions or none in our tests, it missed measured formation enthalpies by 0.05 eV per atom and volumes by 1.5% on average. Its competing phases and elements may have used any of our builds. Put on one zero, their energies agreed within 0.13 meV per atom in nine of ten, but about one magnetic run in fifty ended in another state."}, "notes": ["A learned potential took the relaxation's first steps, and DFT finished it. No distortion of lower symmetry was looked for, except any that an order of spins or orbitals brings, so the crystal may be unstable against one.", "The values with spin–orbit coupling rest on a further run, with no atom moved. All the others leave it out. In our tests on six compounds, our DFT code and VASP differed by 0.01 eV per atom on average in the coupling's effect on the formation energy.", "The hull is built from a list of measured and predicted phases of these elements, in the same method. Most of those were relaxed by a learned potential and then loosely by DFT, which in a few left the potential's cell as it was.", "In our tests the cohesive energies of 22 transition metals missed by 0.4 eV per atom on average, and a compound carries its elements' errors in proportion.", "The states at the Fermi level are averaged over about 0.1 eV.", "The formation energy is relative to bcc Li, hcp Mg and fcc Ir.", "Our list of phases has no other structure of this formula, so none was compared.", "The relaxed crystal is itself among the listed phases, one from the Materials Project."], "values": {"formation_energy_eV_per_atom": -0.354, "energy_above_hull_meV_per_atom": 0, "cohesive_energy_eV_per_atom": 3.38, "band_gap_eV": 0.0, "states_at_fermi_level_per_eV_per_atom": 0.31, "unenhanced_sommerfeld_coefficient_mJ_per_K2_per_mol_of_atoms": 0.72, "density_g_per_cm3": 6.54, "volume_Å3_per_atom": 15.74, "magnetic_order": "none", "formation_energy_with_spin_orbit_eV_per_atom": -0.333, "band_gap_with_spin_orbit_eV": 0.0, "states_at_fermi_level_with_spin_orbit_per_eV_per_atom": 0.33, "dimensions_of_bonding": 3, "is_polar": false, "nearest_neighbours_Å": {"Li–Mg": 2.73, "Mg–Ir": 2.73}, "neighbours": {"Li": "8 Mg at 2.73 Å and 6 Ir at 3.16 Å", "Mg": "4 Ir at 2.73 Å, 4 Li at 2.73 Å and 6 Mg at 3.16 Å", "Ir": "8 Mg at 2.73 Å and 6 Li at 3.16 Å"}, "lowest_mixture_of_other_formulas": [{"formula": "LiMg3Ir", "space_group": "Cmcm", "share_of_atoms": 0.625, "formation_energy_eV_per_atom": -0.283, "structure_is_from": "Alexandria"}, {"formula": "Li3Ir2", "space_group": "P4_132", "share_of_atoms": 0.208, "formation_energy_eV_per_atom": -0.314, "structure_is_from": "our own calculations"}, {"formula": "Mg3Ir", "space_group": "P6_3cm", "share_of_atoms": 0.167, "formation_energy_eV_per_atom": -0.35, "structure_is_from": "the Materials Project"}], "energy_above_that_mixture_meV_per_atom": -53}, "structure": {"cell": {"a": 6.315}, "sites": [["Li", "4a", 0, 0, 0], ["Mg", "8c", 0.25, 0.25, 0.25], ["Ir", "4b", 0.5, 0.5, 0.5]], "relaxed_in": "r²SCAN", "before_relaxation": {"source": "a calculated one from the Open Quantum Materials Database", "space_group": "Fm-3m", "cell": {"a": 6.34}, "sites": [["Li", "4a", 0, 0, 0], ["Mg", "8c", 0.25, 0.25, 0.25], ["Ir", "4b", 0.5, 0.5, 0.5]]}}, "notes_on_the_results": {"notes": ["No moments survive from a start with parallel spins."]}, "run_times": {"relaxation_and_ground_state": ["The learned potential PET-MAD, first guess at the structure, which DFT may not use (4 atoms): 12 s on 4 vCPUs (AMD EPYC).", "Our DFT code, r²SCAN single point, 3 runs (4 atoms): from 5 s (8×8×8 k-mesh, light settings) to 7 s (8×8×8 k-mesh, spin-polarised, light settings) on 4 vCPUs (Intel Xeon), summing to 18 s.", "Our DFT code, r²SCAN relaxation, 2 runs (4 atoms, 4 steps): 8 s (9×9×9 k-mesh) and 14 s (15×15×15 k-mesh) on 4 vCPUs (Intel Xeon).", "Our DFT code, r²SCAN single point with band energies (4 atoms, 9×9×9 k-mesh, bands at 132 k-points): 8 s on 4 vCPUs (Intel Xeon).", "Our DFT code, r²SCAN single point with density of states (4 atoms, 13×13×13 k-mesh): 12 s on 4 vCPUs (Intel Xeon).", "Our DFT code, r²SCAN+SOC single point with density of states (4 atoms, 13×13×13 k-mesh): 14 s on 16 vCPUs (Intel Xeon).", "Together these used 8.5 vCPU-minutes."]}}